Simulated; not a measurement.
{"formula": "ScMnSi", "space_group": "P4/nmm", "property": "relaxed structure and formation energy", "method": {"name": "r²SCAN", "program": "dft", "known_error": "On magnetic metals in our tests, it missed measured formation enthalpies by 0.08 eV per atom and volumes by 2% on average. Its competing phases and elements may have used any of our builds. Put on one zero, their energies agreed within 0.13 meV per atom in nine of ten, but about one magnetic run in fifty ended in another state."}, "notes": ["A learned potential took the relaxation's first steps, and DFT finished it. No distortion of lower symmetry was looked for, except any that an order of spins or orbitals brings, so the crystal may be unstable against one.", "The hull is built from a list of measured and predicted phases of these elements, in the same method. Most of those were relaxed by a learned potential and then loosely by DFT, which in a few left the potential's cell as it was.", "In our tests the cohesive energies of 22 transition metals missed by 0.4 eV per atom on average, and a compound carries its elements' errors in proportion.", "The states at the Fermi level are averaged over about 0.1 eV.", "The formation energy is relative to hcp Sc (ferromagnetic in r²SCAN, unlike the real metal; the moments lower that metal by about 40 meV per Sc atom), antiferromagnetic δ-Mn (lower in r²SCAN than its usual form) and diamond Si.", "r²SCAN can give a metal moments that are too large, or that the real one lacks, and can choose the wrong order.", "r²SCAN's large moments on Mn made several metals' volumes over 5% too large in our tests."], "caution": "Some of these results are doubtful; see the notes after them.", "structure": {"origin_choice": 2, "cell": {"a": 3.839, "c": 6.803}, "sites": [["Sc", "2c", 0.25, 0.25, 0.3456], ["Mn", "2a", 0.75, 0.25, 0], ["Si", "2c", 0.25, 0.25, 0.7624]], "relaxed_in": "r²SCAN", "before_relaxation": {"source": "a calculated one from the Open Quantum Materials Database", "space_group": "P4/nmm", "origin_choice": 2, "cell": {"a": 3.782, "c": 6.683}, "sites": [["Sc", "2c", 0.25, 0.25, 0.3349], ["Mn", "2a", 0.75, 0.25, 0], ["Si", "2c", 0.25, 0.25, 0.7735]]}}, "values": {"formation_energy_eV_per_atom": -0.647, "energy_above_hull_meV_per_atom": 33, "cohesive_energy_eV_per_atom": 4.62, "band_gap_eV": 0.0, "states_at_fermi_level_per_eV_per_atom": 0.69, "unenhanced_sommerfeld_coefficient_mJ_per_K2_per_mol_of_atoms": 1.63, "density_g_per_cm3": 4.24, "volume_Å3_per_atom": 16.71, "magnetic_order": "antiferromagnetic", "kind_of_order_is_decided_in_this_method": true, "net_moment_μB_per_formula_unit": 0.0, "dimensions_of_bonding": 3, "is_polar": false, "nearest_neighbours_Å": {"Mn–Si": 2.51, "Sc–Si": 2.81}, "neighbours": {"Sc": "5 Si (4 at 2.81 and 1 at 2.83 Å), 4 Mn at 3.04 Å and 4 Sc at 3.43 Å", "Mn": "4 Si at 2.51 Å, 4 Mn at 2.71 Å and 4 Sc at 3.04 Å [cuboctahedron]", "Si": "4 Mn at 2.51 Å and 5 Sc (4 at 2.81 and 1 at 2.83 Å)"}, "shortest_distances_of_other_pairs_Å": {"Si–Si": 3.84}, "lowest_mixture_of_other_formulas": [{"formula": "Sc3Mn2Si3", "space_group": "Cmcm", "share_of_atoms": 0.889, "formation_energy_eV_per_atom": -0.725, "structure_is_by_analogy": true}, {"formula": "Mn", "share_of_atoms": 0.111}], "energy_above_that_mixture_meV_per_atom": -3}, "measured": ["Measured on ScMnSi (Fe2P type, P-62m): density 4.44 g/cm³ (X-ray density, X-ray diffraction)."], "notes_on_the_results": {"notes": ["The crystal lies 33 meV per atom above another structure of this formula, one built by analogy with a form of ScFeSi, in space group Pnma. That structure has a formation energy of −0.679 eV per atom and 16.5 Å³ per atom, and is listed with 12 atoms in its primitive cell. On its own mesh of k-points, that structure's gap is zero in r²SCAN.", "Another structure of this formula, one from the Materials Project in space group P-62m, lies 24 meV per atom below the crystal.", "The relaxed crystal is itself among the listed phases, one built by analogy with a form of YMnSi."]}, "run_times": {"relaxation_and_ground_state": ["The learned potential PET-OMat, first guess at the structure, which DFT may not use (6 atoms): 10 s on 4 vCPUs (AMD EPYC).", "r²SCAN single point, 23 runs: from 7 s (6 atoms, 100 k-points, spin-polarised) to 23 s (6 atoms, 1,024 k-points, spin-polarised) on 4 vCPUs (AMD EPYC), summing to 5.0 min.", "r²SCAN single point, 10 runs (spin-polarised): from 9 s (12 atoms, 200 k-points, light settings) to 39 s (12 atoms, 512 k-points) on 16 vCPUs (AMD EPYC), summing to 2.8 min.", "r²SCAN relaxation, 6 runs (spin-polarised): from 10 s (6 atoms, 384 k-points, 6 steps) to 31 s (12 atoms, 192 k-points, 7 steps) on 16 vCPUs (AMD EPYC), summing to 1.7 min.", "r²SCAN single point with band energies (6 atoms, 1,024 k-points, bands at 209 k-points, spin-polarised): 16 s on 16 vCPUs (AMD EPYC).", "Together these used 97 vCPU-minutes."]}}